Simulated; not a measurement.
{"reaction": "SnMe2Cl2 → SnMeCl2 + Me", "what": "Loss of Me from dichlorodimethyltin as a radical, in the gas", "ligands": {"Me": "methyl"}, "about": "Each species is calculated as one uncharged molecule in vacuum, in its lowest form found, whatever its form in a real solid, liquid or vapour. Molecules are chosen to fill series, and some have never been made.", "series": ["Loss of Me from MMe2Cl2 as a radical, in the gas", "Loss of X from SnCl2X2 as a radical, in the gas", "Loss of Me from SnMe2Z2 as a radical, in the gas", "Loss of Me from SnMeₙCl₄₋ₙ as a radical, in the gas"], "method": {"program": "The DFT code, in Gaussian basis sets, with all electrons and scalar relativity (X2C).", "structures": "Shapes, conformers and spins were searched with the learned potential OrbMol-v2. The lowest few of each spin were then relaxed in PBE0-D3(BJ), which also gave the harmonic vibrations. That used x2c-TZVPPall on C and H, and the energies' basis on other atoms.", "energies": "Single points on those structures, each with a search for lower electronic states, in x2c-TZVPPall (quadruple zeta from K on) with added diffuse functions, and with no counterpoise correction. Open shells are unrestricted, and so is a singlet where that lowers it. Each species has the spin that is lowest in ωB97M-V, which is the main method. ωB97M(2) is a double hybrid.", "CCSD(T)": "On restricted Hartree–Fock orbitals, in x2c-TZVPPall, plus MP2's change on going to x2c-QZVPPall with added diffuse functions. Hf to Hg instead have cc-pwCVTZ-PP and cc-pwCVQZ-PP, with core potentials. The valence is correlated, with any shells just under it, and the rest is frozen. It isn't extrapolated to a complete basis.", "thermal_terms": "An ideal gas at 1 bar, of rigid rotors with PBE0-D3(BJ)'s unscaled harmonic vibrations. The entropy of modes under about 100 cm⁻¹ is damped by Grimme's formula. Only one conformer counts, so entropies and free energies of floppy molecules are rough. All the methods share these terms, and the spin–orbit shift.", "charges_and_bond_orders": "Intrinsic charges and spin populations come from the DFT code's own form of intrinsic atomic orbitals, and bond orders are Wiberg–Mayer indices in similar orbitals.", "spin_orbit_coupling": "Its shift is that of self-consistent two-component PBE0, in a triple-zeta basis with spin–orbit core potentials on heavy atoms. A light degenerate radical has its first-order lowering instead, and a free F, Cl or Br atom has its hydride's shift plus that lowering (an atom's from the DFT code's built-in PBE atom)."}, "check_against_measurements": "On 36 measured main-group bond enthalpies (nearly all to H, halogens or alkyls, and none of them to Ga or In), ωB97M-V is off by a mean of 10 kJ/mol (3.1%), and passes the marks that were set beforehand. Its changes between like molecules are 18% off, and 40 of the 40 clear ones have the right sign. The other methods' mean errors are PBE0-D3(BJ) 4.7% on 39, r²SCAN-D4 5.4% on 39, ωB97M(2) 3.3%, CCSD(T) 3.3% on 38. Cases that the two ωB97M functionals were probably fitted to don't count for those.", "check_of_the_search": "Of 139 random reactions that were searched again, with 2.5 times the effort and other random starts, 0 of 263 species and 2 of 32 saddles came out over 4 kJ/mol lower. The largest fall in a barrier was 41 kJ/mol (13%). The reaction enthalpies moved by a mean of 0.1 kJ/mol (0.04%). That leaves out 1 whose repeat hadn't ended.", "products_less_reactants": {"enthalpy_at_298_K_kJ_per_mol": {"ωB97M-V": 286.9, "PBE0-D3(BJ)": 276.2, "r²SCAN-D4": 256.1, "ωB97M(2)": 293.2, "CCSD(T)": 288.5}, "agreement": "The 5 values agree on its sign. They span 37 kJ/mol, or 13% of ωB97M-V's.", "its_parts_kJ_per_mol": {"ωB97M-V electronic energy": 301.7, "spin–orbit shift": -0.1, "PBE0-D3(BJ) zero-point energy": -18.9, "heating to 298 K": 4.2}, "PBE0-D3(BJ)_entropy_at_298_K_J_per_mol_K": 162, "ωB97M-V_Gibbs_energy_at_1_bar_kJ_per_mol": {"298 K": 239, "500 K": 205, "700 K": 171}, "D3(BJ)_dispersion's_part_of_PBE0's_value_kJ_per_mol": 7.2}, "the_broken_bond_in_PBE0-D3(BJ)": {"ligand": "Me", "distances_Å": {"Sn–C": 2.122}, "bond_order": 0.87, "relaxed_force_constant_N_per_m": 225, "ligand's_intrinsic_charge_e": -0.23, "ligand's_Bader_charge_e": -0.29, "electronic_energy_to_part_the_unrelaxed_fragments_kJ_per_mol": 319, "their_relaxation_afterwards_kJ_per_mol": {"the rest": -2, "the ligand": -28}}, "ceilings_on_the_rate": {"method": "A rough ceiling, as no path was searched: the equilibrium constant, times the rate at which the two products would rejoin if every collision of hard spheres 5 Å across did so, and at most kT/h. A barrier to rejoining, a change of spin or the need to line up makes the real rate lower, perhaps by powers of ten. It's the forward rate alone, in the high-pressure limit, so a small molecule at a reactor's pressure can be far slower, and a surface far faster. The rates aren't checked against measurements, and an error of 10 kJ/mol changes one 8-fold at 300 °C. The methods share their entropies, whose error can be tenfold too, and isn't in the spread.", "200 °C": {"log10_of_the_rate_per_s": {"ωB97M-V": -13.1, "PBE0-D3(BJ)": -11.9, "r²SCAN-D4": -9.7, "ωB97M(2)": -13.8, "CCSD(T)": -13.2}, "spread_across_methods_in_powers_of_ten": 4.1, "in_ωB97M-V": {"set_by": "the products' parting", "ΔH_kJ_per_mol": 287, "log10_of_the_prefactor_of_exp(−ΔH/RT)_per_s": 18.6}}, "300 °C": {"log10_of_the_rate_per_s": {"ωB97M-V": -7.5, "PBE0-D3(BJ)": -6.6, "r²SCAN-D4": -4.7, "ωB97M(2)": -8.1, "CCSD(T)": -7.7}, "spread_across_methods_in_powers_of_ten": 3.4, "in_ωB97M-V": {"set_by": "the products' parting", "ΔH_kJ_per_mol": 286, "log10_of_the_prefactor_of_exp(−ΔH/RT)_per_s": 18.6}}, "400 °C": {"log10_of_the_rate_per_s": {"ωB97M-V": -3.7, "PBE0-D3(BJ)": -2.8, "r²SCAN-D4": -1.3, "ωB97M(2)": -4.2, "CCSD(T)": -3.8}, "spread_across_methods_in_powers_of_ten": 2.9, "in_ωB97M-V": {"set_by": "the products' parting", "ΔH_kJ_per_mol": 286, "log10_of_the_prefactor_of_exp(−ΔH/RT)_per_s": 18.5}}}, "species": [{"species": "SnMe2Cl2", "name": "dichlorodimethyltin", "formula": "C2H6Cl2Sn", "spin": "singlet", "starts_relaxed": {"by the learned potential": 16, "by DFT, until clearly higher": 1}, "in_PBE0-D3(BJ)": {"bonds_to_the_centre": [{"ligand": "Me", "count": 2, "distances_Å": {"Sn–C": 2.121}, "bond_order": 0.87, "relaxed_force_constant_N_per_m": 225, "ligand's_intrinsic_charge_e": -0.23}, {"ligand": "Cl", "count": 2, "distances_Å": {"Sn–Cl": 2.337}, "bond_order": 0.81, "relaxed_force_constant_N_per_m": 212, "ligand's_intrinsic_charge_e": -0.41}], "angles_degrees": {"C–Sn–C": [122], "C–Sn–Cl": [107], "Cl–Sn–Cl": [106]}, "centre's_charge_e": {"intrinsic": 1.28, "Bader": 1.8}, "dipole_moment_D": 3.83, "highest_filled_level_eV": -8.33, "orbital_gap_eV": 7.32, "zero_point_energy_kJ_per_mol": 196.0, "entropy_at_298_K_J_per_mol_K": 399, "strongest_harmonic_infrared_bands_[cm⁻¹,km/mol]": [[132, 18], [364, 107], [562, 20], [789, 60], [805, 50]], "atoms_Å": "Sn 0.000 0.000 0.000; C 1.211 -1.000 -1.426; H 1.907 -0.278 -1.847; H 0.582 -1.409 -2.216; H 1.763 -1.802 -0.937; C -1.486 -1.018 1.121; H -1.024 -1.808 1.712; H -1.963 -0.296 1.782; H -2.226 -1.443 0.446; Cl -1.064 1.756 -1.117; Cl 1.442 1.013 1.534"}}, {"species": "SnMeCl2", "name": "dichloro(methyl)tin", "formula": "CH3Cl2Sn", "spin": "doublet", "⟨S²⟩_in_ωB97M-V": 0.755, "starts_relaxed": {"by the learned potential": 24, "by DFT, until clearly higher": 3}, "in_PBE0-D3(BJ)": {"bonds_to_the_centre": [{"ligand": "Me", "count": 1, "distances_Å": {"Sn–C": 2.167}, "bond_order": 0.88, "relaxed_force_constant_N_per_m": 166, "ligand's_intrinsic_charge_e": -0.18}, {"ligand": "Cl", "count": 2, "distances_Å": {"Sn–Cl": 2.35}, "bond_order": 0.87, "relaxed_force_constant_N_per_m": 199, "ligand's_intrinsic_charge_e": -0.38}], "angles_degrees": {"C–Sn–Cl": [106], "Cl–Sn–Cl": [105]}, "centre's_charge_e": {"intrinsic": 0.95, "Bader": 1.4}, "centre's_intrinsic_spin_population": 0.62, "dipole_moment_D": 3.5, "highest_filled_level_eV": -6.86, "orbital_gap_eV": 2.77, "zero_point_energy_kJ_per_mol": 98.9, "entropy_at_298_K_J_per_mol_K": 367, "strongest_harmonic_infrared_bands_[cm⁻¹,km/mol]": [[352, 116], [477, 9], [727, 10], [748, 17], [1158, 6]], "atoms_Å": "Sn 0.000 0.000 0.000; C 1.507 1.415 -0.652; H 1.314 2.376 -0.181; H 2.488 1.030 -0.383; H 1.392 1.478 -1.733; Cl -2.044 0.788 -0.849; Cl 0.421 -1.984 -1.187"}}, {"species": "Me", "name": "methyl radical", "formula": "CH3", "smiles": "[CH3]", "spin": "doublet", "⟨S²⟩_in_ωB97M-V": 0.753}], "run_times": ["search over shapes, conformers and spins, with the learned potential OrbMol-v2, 3 runs (4 to 11 atoms): 14 to 36 s each on 4 vCPUs (AMD EPYC).", "PBE0-D3(BJ) relaxations and vibrations, in the DFT code, 3 runs (4 to 11 atoms): 14 to 387 s each on 4 vCPUs (AMD EPYC, Intel Xeon).", "single points in four functionals, with PBE0's charges and bond orders, in the DFT code, 3 runs (4 to 11 atoms): 15 to 113 s each on 4 vCPUs (AMD EPYC).", "PBE0 single points without and with spin–orbit coupling, in the DFT code, 3 runs (4 to 11 atoms): 3 to 42 s each on 4 vCPUs (AMD EPYC).", "CCSD(T) in a triple-zeta basis, and MP2 in a quadruple-zeta one, in the DFT code (11 atoms): 51 s on 16 vCPUs (AMD EPYC).", "CCSD(T) in a triple-zeta basis, and MP2 in a quadruple-zeta one, in the DFT code (7 atoms): 116 s on 8 vCPUs (AMD EPYC).", "CCSD(T) in a triple-zeta basis, and MP2 in a quadruple-zeta one, in the DFT code (4 atoms): 4 s on 4 vCPUs (AMD EPYC).", "PBE0-D3(BJ) single points of the two unrelaxed fragments, in the DFT code (7 atoms): 9 s on 4 vCPUs (AMD EPYC)."]}